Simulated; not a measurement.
{"formula": "Ba2PbO3", "space_group": "P-1", "property": "refractive index and optical absorption", "method": {"name": "r²SCAN by independent particles, moved to HSE06's gap, without excitons, local fields, phonons or spin–orbit coupling", "program": "dft", "known_error": "In our tests on 54 crystals with direct gaps over 1.2 eV, it missed the refractive index measured below the gap by 3% on average, while Abbe numbers were about a quarter too high, and absorption near the edge was often only half the measured."}, "notes": ["If p, d or f levels of Pb form a band edge, spin–orbit coupling mixes them, which can brighten a weak or forbidden transition, though not one that parity forbids, and can shrink the spread between polarisations.", "The onsets share the error of HSE06's gap. In our tests on 150 semiconductors to which it gave 1 to 4 eV, HSE06 missed the measured gap by 0.3 eV on average, and was up to about 1 eV too narrow in ionic ones.", "Coordinates of k are in the reciprocal axes of the conventional cell.", "The remaining notes are on the crystal's structure and ground state.", "The gap in r²SCAN is typically 20 to 30% too narrow, by our tests."], "structure": {"cell": {"a": 5.896, "b": 6.579, "c": 7.257, "alpha": 89.53, "beta": 106.11, "gamma": 95.79}, "sites": [["Ba", "2i", 0.104, 0.2623, 0.123], ["Ba", "2i", 0.195, 0.7877, 0.504], ["Pb", "2i", 0.4034, 0.2857, 0.7708], ["O", "2i", 0.1239, 0.4859, 0.7526], ["O", "2i", 0.1427, 0.0382, 0.8001], ["O", "2i", 0.3382, 0.2099, 0.4671]], "relaxed_in": "r²SCAN", "starting_structure": "a calculated one from the Alexandria database"}, "values": {"refractive_index_at_long_wavelengths": 2.05, "electronic_permittivity": 4.22, "refractive_index_at_589_nm": 2.13, "refractive_index_at_589_nm_by_polarisation": {"at 53° from c": 2.08, "at 21° from b": 2.13, "at 37° from a": 2.19}, "birefringence_at_long_wavelengths": 0.097, "birefringence_at_589_nm": 0.113, "abbe_number": 18, "onset_of_direct_absorption_at_1_per_μm_eV": 3.92, "onset_above_band_gap_eV": 0.28, "onset_of_direct_absorption_at_10_per_μm_eV": 4.22, "direct_absorption_at_589_nm_per_μm": 0, "efficiency_of_an_ideal_solar_cell_0.5_μm_thick_by_direct_absorption_percent": 0.1}, "ground_state": {"method": "r²SCAN", "program": "dft", "energy_above_hull_meV_per_atom": 42, "magnetic_order": "none"}, "notes_on_the_results": {"notes": ["Every transition is moved up by 0.63 eV, which makes the least direct gap 3.73 eV, as in HSE06. The band gap in HSE06 is 3.64 eV, and without phonons nothing is absorbed between the two.", "The transition across r²SCAN's least direct gap, at the zone-boundary point k = (0, 0.5, −0.5), is forbidden or nearly so: its Kane energy 2|p|²/m is under 0.01 eV. The first transition at that point whose mean Kane energy is 1 eV or more lies 0.47 eV higher.", "Some polarisation reaches 1 per μm at 3.86 eV, and at 4.13 eV all of them do, a spread of 0.27 eV. The first polarisation lies at 22° from b and the last at 41° from a, 78° apart.", "Up to 11 eV, the mean ε₂, smoothed by 0.1 eV, has peaks of 3.6 at 4.5 eV and 5.0 at 6.5 eV."]}, "run_times": {"this_property": ["HSE06 single point with band energies (12 atoms, 24 k-points, bands at 6 k-points): 21 s on 16 vCPUs (AMD EPYC).", "r²SCAN single point with independent-particle optics (12 atoms, 72 k-points, 36-point k-mesh for the optics, 123 bands, k·p interpolation between the k-points): 92 s on 4 vCPUs (Intel Xeon).", "r²SCAN single point with independent-particle optics (12 atoms, 72 k-points, 1 k-point for the optics, 44 empty bands): 50 s on 4 vCPUs (Intel Xeon).", "Together these used 15 vCPU-minutes."]}}